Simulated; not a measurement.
{"formula": "BiInSnBr6", "space_group": "P-31c", "property": "spin–orbit splittings at the band edges", "method": {"name": "r²SCAN with spin–orbit coupling", "program": "dft", "known_error": "In our tests on 11 semiconductors with no atom heavier than tellurium, r²SCAN's split-off energies were typically 5% under the measured ones (in Carrier and Wei, arXiv:cond-mat/0403409), while its gaps are usually too narrow, and its spin splittings have had only one test against measurement (Sakano et al., arXiv:1205.3005)."}, "notes": ["The bands, and so the gap, were made self-consistent with spin–orbit coupling, with no atom moved.", "The crystal has an inversion, which with time reversal keeps every level twofold, so no band's spins are split.", "The remaining notes are on the crystal's structure and ground state.", "Without spin–orbit coupling, the gap in r²SCAN+rVV10 of a compound of Pb, Bi or Po can be far wider than the real one, as it is in PbTe and Bi₂Te₃.", "With spin–orbit coupling a gap in r²SCAN+rVV10 is usually too narrow, so it needn't be nearer the real one than the gap without."], "structure": {"cell": {"a": 7.457, "c": 13.749}, "sites": [["Bi", "2c", "1/3", "2/3", 0.25], ["In", "2b", 0, 0, 0], ["Sn", "2d", "2/3", "1/3", 0.25], ["Br", "12i", 0.011, 0.367, 0.1269]], "relaxed_in": "r²SCAN+rVV10", "starting_structure": "a calculated one from the Alexandria database"}, "values": {"r²SCAN_gap_without_the_coupling_eV": 1.72, "r²SCAN_gap_with_the_coupling_eV": 0.92, "valence_top_at": "Γ", "conduction_bottom_at": "Γ", "valence_spin_splitting_meV": 0, "valence_spin_splitting_coefficient_α_eV_Å": 0, "conduction_spin_splitting_meV": 0, "conduction_spin_splitting_coefficient_α_eV_Å": 0}, "ground_state": {"method": "r²SCAN+rVV10", "program": "dft", "energy_above_hull_meV_per_atom": 78, "magnetic_order": "none"}, "notes_on_the_results": {"notes": ["Without the coupling, the conduction edge at Γ has three levels within 271 meV. With it, the second pair of levels there lies 428 meV higher than the first, and the third 1.10 eV higher. The closest fit to one threefold level has a split-off energy of 740 meV. That doesn't count as a value, since the fit misses one of the levels by 260 meV.", "Without the coupling, the valence edge isn't a threefold level that lies clear of the other bands, so it gets no split-off energy."]}, "run_times": {"this_property": ["r²SCAN single point, 2 runs (18 atoms): 9 s (18 k-points) and 26 s (75 k-points) on 4 vCPUs (Intel Xeon).", "r²SCAN single point with band energies (18 atoms, 18 k-points, bands at 28 k-points): 10 s on 16 vCPUs (Intel Xeon).", "r²SCAN single point with band energies, 2 runs (18 atoms, 18 k-points): 21 s (bands at 12 k-points) and 29 s (bands at 15 k-points) on 4 vCPUs (Intel Xeon).", "r²SCAN+SOC single point with band energies (18 atoms, 18 k-points, with a search for the band edges over many further k-points): 19 s on 16 vCPUs (Intel Xeon).", "Together these used 13 vCPU-minutes."]}}